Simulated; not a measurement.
{"formula": "TaPd6Au5", "space_group": "Cmmm", "property": "electric field gradients and quadrupole couplings", "method": {"name": "r²SCAN", "program": "our DFT code", "known_error": "These runs use's own PAW data, which differ from the ground state's."}, "notes": ["The gradients are for atoms at rest. Vzz is the tensor's principal value of largest size. A coupling is the size of eQVzz/h, for the isotope's tabulated quadrupole moment Q (Stone, IAEA, INDC(NDS)-0833, 2021). A site's number counts its element's sites in the structure's order.", "Spin–orbit coupling is left out, which can move the gradients at and beside Ta and Au. In our tests it moved some heavy elements' by next to nothing, and Bi's in Bi₂Se₃ by over half."], "caution": "Some of these results are doubtful; see the notes after them.", "values": {"sites": {"Ta": {"Vzz_1e21_V_per_m2": 3.1, "asymmetry": 0.81, "isotope": "181Ta", "quadrupole_coupling_size_MHz": 238, "highest_NQR_line_MHz": 47.4}, "Pd1": {"Vzz_1e21_V_per_m2": -7.09, "asymmetry": 0.11, "isotope": "105Pd", "quadrupole_coupling_size_MHz": 113, "highest_NQR_line_MHz": 33.9}, "Pd2": {"Vzz_1e21_V_per_m2": 6.73, "asymmetry": 0.2, "isotope": "105Pd", "quadrupole_coupling_size_MHz": 107, "highest_NQR_line_MHz": 32.0}, "Au1": {"Vzz_1e21_V_per_m2": -5.18, "asymmetry": 0.74, "Vzz_axis": "along b", "isotope": "197Au", "quadrupole_coupling_size_MHz": 68.5, "highest_NQR_line_MHz": 37.3}, "Au2": {"Vzz_1e21_V_per_m2": -8.5, "asymmetry": 0.04, "Vzz_axis": "along c", "isotope": "197Au", "quadrupole_coupling_size_MHz": 112, "highest_NQR_line_MHz": 56.3}, "Au3": {"Vzz_1e21_V_per_m2": -3.14, "asymmetry": 0.52, "Vzz_axis": "along a", "isotope": "197Au", "quadrupole_coupling_size_MHz": 41.6, "highest_NQR_line_MHz": 21.7}}}, "structure": {"cell": {"a": 4.064, "b": 12.215, "c": 7.768}, "sites": [["Ta", "2a", 0, 0, 0], ["Pd", "4l", 0, 0.5, 0.2365], ["Pd", "8n", 0, 0.1616, 0.2437], ["Au", "2d", 0, 0, 0.5], ["Au", "4i", 0, 0.334, 0], ["Au", "4j", 0, 0.3338, 0.5]], "relaxed_in": "r²SCAN", "starting_structure": "a calculated one from the Alexandria database"}, "ground_state": {"method": "r²SCAN", "program": "our DFT code", "energy_above_hull_meV_per_atom": 0, "magnetic_order": "none"}, "notes_on_the_results": {"notes": ["By Löwdin's projections in our DFT code, Au1's d orbitals hold 9.75 electrons, and dxy + dx²−y² − (dxz + dyz)/2 − dz² is +0.01, with z along the axis of Vzz; Au2's d orbitals hold 9.64 electrons, and dxy + dx²−y² − (dxz + dyz)/2 − dz² is −0.05, with z along the axis of Vzz; Au3's d orbitals hold 9.75 electrons, and dxy + dx²−y² − (dxz + dyz)/2 − dz² is +0.01, with z along the axis of Vzz. These counts move charge from anions to cations, so they compare only between sites with like neighbours, and to about 0.03 electron. A positive imbalance makes Vzz more positive, but uneven p orbitals, which aren't counted, often outweigh it.", "The gradient at Pd1 and Pd2 is what is left of large parts that cancel. In our repeats of gradients over 0.3 × 10²¹ V/m² that passed our other checks, our DFT code's and VASP's sizes differed by over a quarter at 3 of 36 sites of Pd.", "The gradient at Au1, Au2 and Au3 is less sure than the known error says. Those of linear gold(I) were 11 to 38% too small, and those of square-planar gold(III) up to 1.9 mm/s off, most of all where the measured one is near zero.", "At Ta, Pd1 and Pd2, a coarser mesh of k-points may change the gradient by up to a quarter, or by 0.04 × 10²¹ V/m² where it is small.", "Where the asymmetry is near 1, Vzz's sign and axis say little."]}, "run_times": {"this_property": ["Our DFT code, r²SCAN single point with electric field gradients (12 atoms, 960 k-points): 1.9 min on 4 vCPUs (Intel Xeon).", "Our DFT code, r²SCAN single point with electric field gradients on a coarser k-mesh as a check (12 atoms, 480 k-points): 53 s on 4 vCPUs (Intel Xeon).", "Our DFT code, r²SCAN single point (12 atoms, 480 k-points): 18 s on 16 vCPUs (AMD EPYC).", "Together these used 16 vCPU-minutes."]}}